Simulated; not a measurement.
{"formula": "Tl2PbInBr6", "space_group": "R3", "property": "magnetic ground state among collinear orders", "method": {"name": "r²SCAN+rVV10", "program": "dft", "known_error": "On insulators without a U in our tests, it told rightly whether a magnet has a net moment or is an antiferromagnet in 124 of 135, missed measured ordered moments by 0.4 μB on average, and gave an order to 9 of 22 that really have none. Its competing phases and elements may have used any of our builds. Put on one zero, their energies agreed within 0.13 meV per atom in nine of ten, but about one magnetic run in fifty ended in another state."}, "notes": ["The moments are spins alone, and a site's is that within a sphere whose radius is about 0.4 of its atom's shortest bond.", "A label such as Br1 counts that element's sites, in the structure's order.", "The ground state leaves out spin–orbit coupling, which may narrow or close its gap.", "Without spin–orbit coupling, the gap in r²SCAN+rVV10 of a compound of Pb, Bi or Po can be far wider than the real one, as it is in PbTe and Bi₂Te₃."], "caution": "Some of these results are doubtful; see the notes after them.", "structure": {"cell": {"a": 7.94, "c": 19.695}, "sites": [["Tl", "3a", 0, 0, 0], ["Tl", "3a", 0, 0, 0.4998], ["Pb", "3a", 0, 0, 0.2166], ["In", "3a", 0, 0, 0.7162], ["Br", "9b", 0.0743, 0.3333, 0.792], ["Br", "9b", 0.0826, 0.73, 0.295]], "relaxed_in": "r²SCAN+rVV10", "starting_structure": "a calculated one from the Alexandria database"}, "values": {"magnetic_order": "antiferromagnetic", "kind_of_order_is_decided_in_this_method": true, "net_moment_μB_per_formula_unit": 0.0, "site_moments_μB": {"In": [0.21, -0.21], "Br1": [0.04, -0.04], "Br2": [0.03, -0.03]}, "list_of_orders": [{"order": "the ground state's order (spins opposed in 2/3 of the In–In pairs at 7.94 Å and 1/3 at 8.01 Å)", "energy_meV_per_magnetic_atom": -18.0}, {"order": "spins opposed in none of the In–In pairs at 7.94 Å and all at 8.01 Å", "energy_meV_per_magnetic_atom": -7.7}, {"order": "no moments", "energy_meV_per_magnetic_atom": -1.7}, {"order": "parallel spins", "energy_meV_per_magnetic_atom": 0}]}, "ground_state": {"method": "r²SCAN+rVV10", "program": "dft", "energy_above_hull_meV_per_atom": 100}, "notes_on_the_results": {"notes": ["By their coarse meshes of k-points, the list's energies can be several meV off.", "Spins are opposed in 2/3 of the In–In pairs at 7.94 Å and in 1/3 at 8.01 Å. The spins form alternating (101) layers, 6.5 Å apart.", "This is the lowest state found from five collinear starts. The list's distances and energies, per In, are from rougher runs with fewer k-points, on the structure relaxed from parallel spins. With the two compared states relaxed and with the full k-points, this state lies 13.3 meV per In below the state without moments.", "Its bands and formation energy have no values with spin–orbit coupling, since the further runs for that didn't find the crystal's gap again, even without the coupling.", "The sizes of their spin moments in μB with the coupling, and in brackets without it, are: In 0.23 (0.24)."]}}